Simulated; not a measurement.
{"formula": "WN2", "space_group": "P6_422", "property": "Bader charges", "method": {"name": "r²SCAN, with Bader's analysis of the density", "program": "our DFT code", "known_error": "In our tests on over 100 crystals, our DFT code's and VASP's mean charges of an element differed by 0.01 e in the median, and by about 0.3 e at most, in perchlorates, where our DFT code's match a calculation with all the electrons."}, "notes": ["A Bader charge is not an oxidation state: in a salt it's usually smaller, and in an alloy it also counts how the atoms share the space.", "Our own script averages the atoms' charges, and gives any maximum of the density on a bond between two like atoms of a non-metal or metalloid to those atoms.", "The values leave out spin–orbit coupling.", "The remaining notes are on the crystal's structure and ground state.", "The gap in r²SCAN is typically 20 to 30% too narrow, by our tests."], "caution": "The crystal's structure or ground state is in some doubt; see the notes after the results.", "values": {"mean_charges_e": {"W": 2.63, "N": -1.31}, "mean_basin_volumes_Å3": {"W": 13.5, "N": 22.6}}, "structure": {"cell": {"a": 5.807, "c": 6.391}, "sites": [["W", "3c", 0.5, 0, 0], ["N", "6j", 0.2112, 0.4224, 0.5]], "relaxed_in": "r²SCAN", "starting_structure": "a calculated one from the Materials Project"}, "ground_state": {"method": "r²SCAN", "program": "our DFT code", "energy_above_hull_meV_per_atom": 173, "magnetic_order": "none"}, "notes_on_the_results": {"notes": ["The basins leave out 6% of the cell, where the density is under 0.001 electrons per bohr³.", "The remaining notes are on the crystal's structure and ground state.", "Another structure of this formula, one from the Materials Project in space group P6_3/mmc, lies 66 meV per atom below the crystal."]}, "run_times": {"this_property": ["Our DFT code, r²SCAN single point with Bader charges (9 atoms, 294 k-points): 12 s on 4 vCPUs (AMD EPYC)."]}}